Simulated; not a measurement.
{"formula": "Ba6Al4(B6O13)(B6O14)(BO3)2", "space_group": "P-1", "property": "the gap in a hybrid made for molecules, with unscreened exchange at long range", "method": {"name": "a long-range corrected hybrid, starting from the crystal as relaxed in r²SCAN", "program": "dft", "settings": {"hybrid": "CAM-B3LYP"}, "run_in": "CAM-B3LYP", "as_run": ["The DFT code calculated the crystal as relaxed in r²SCAN, with no atom moved, in CAM-B3LYP, which has 19% exact exchange at short range and 65% at long range, with parameters fitted to molecules."], "in_general": "CAM-B3LYP (Yanai et al., 2004) and LC-ωPBE (Vydrov and Scuseria, 2006) lack a crystal's screening. Spin–orbit coupling and zero-point motion are left out. Allowing for those, in our tests CAM-B3LYP's gaps were 1 to 3 eV too wide in semiconductors and main-group oxides, and LC-ωPBE's 4 to 5, reaching 5 and 7 with partly filled d shells. CAM-B3LYP was within about 1 eV in alkali halides and alkaline-earth fluorides. The DFT code gives the levels and the moments. Our own scripts find the band edges, taking levels between the k-mesh's points from a like hybrid of shorter range."}, "notes": ["The DFT code calculated the crystal as relaxed in r²SCAN, with no atom moved, in CAM-B3LYP, which has 19% exact exchange at short range and 65% at long range, with parameters fitted to molecules."], "structure": {"cell": {"a": 7.025, "b": 13.926, "c": 14.756, "alpha": 86.63, "beta": 89.01, "gamma": 83.52}, "sites": [["Ba", "2i", 0.0434, 0.1458, 0.243], ["Ba", "2i", 0.0521, 0.6397, 0.242], ["Ba", "2i", 0.2097, 0.9046, 0.4536], ["Ba", "2i", 0.2162, 0.4083, 0.4529], ["Ba", "2i", 0.4271, 0.8863, 0.1751], ["Ba", "2i", 0.438, 0.3908, 0.1716], ["Al", "2i", 0.0503, 0.5923, 0.9662], ["Al", "2i", 0.0616, 0.1788, 0.9576], ["Al", "2i", 0.281, 0.6422, 0.627], ["Al", "2i", 0.288, 0.1408, 0.6279], ["B", "2i", -0.0019, 0.6094, 0.7705], ["B", "2i", 0.0096, 0.1152, 0.7738], ["B", "2i", 0.1562, 0.6714, 0.4452], ["B", "2i", 0.16, 0.1696, 0.447], ["B", "2i", 0.2302, 0.3666, 0.9333], ["B", "2i", 0.2541, 0.862, 0.9246], ["B", "2i", 0.4139, 0.4459, 0.6482], ["B", "2i", 0.4189, 0.1178, 0.0348], ["B", "2i", 0.4252, 0.6256, 0.0351], ["B", "2i", 0.4273, 0.9446, 0.6485], ["B", "2i", 0.4288, 0.7238, 0.3392], ["B", "2i", 0.429, 0.227, 0.339], ["B", "2i", 0.4746, 0.373, 0.8033], ["B", "2i", 0.4972, 0.1267, 0.1995], ["O", "2i", 0.0463, 0.3658, 0.1408], ["O", "2i", 0.0475, 0.8447, 0.143], ["O", "2i", 0.07, 0.8566, 0.947], ["O", "2i", 0.0699, 0.5941, 0.4249], ["O", "2i", 0.0786, 0.0921, 0.4226], ["O", "2i", 0.0797, 0.303, 0.9643], ["O", "2i", 0.0938, 0.9489, 0.2615], ["O", "2i", 0.1087, 0.4495, 0.2709], ["O", "2i", 0.117, 0.4607, 0.9501], ["O", "2i", 0.1441, 0.655, 0.7269], ["O", "2i", 0.1655, 0.1519, 0.7315], ["O", "2i", 0.1634, 0.1963, 0.5356], ["O", "2i", 0.1719, 0.7016, 0.5319], ["O", "2i", 0.227, 0.729, 0.3738], ["O", "2i", 0.2337, 0.2309, 0.3798], ["O", "2i", 0.2873, 0.6253, 0.9725], ["O", "2i", 0.2947, 0.1172, 0.9662], ["O", "2i", 0.2919, 0.3504, 0.8413], ["O", "2i", 0.3101, 0.8588, 0.8356], ["O", "2i", 0.3425, 0.5225, 0.593], ["O", "2i", 0.3514, 0.0209, 0.5947], ["O", "2i", 0.3724, 0.1033, 0.1245], ["O", "2i", 0.3953, 0.5989, 0.1253], ["O", "2i", 0.3912, 0.8717, 0.9898], ["O", "2i", 0.3981, 0.3504, 0.9942], ["O", "2i", 0.4062, 0.2103, 0.2412], ["O", "2i", 0.4203, 0.707, 0.2416], ["O", "2i", 0.4436, 0.8539, 0.6162], ["O", "2i", 0.4511, 0.3569, 0.6123], ["O", "2i", 0.4465, 0.4587, 0.7379], ["O", "2i", 0.4863, 0.9581, 0.7353], ["O", "2i", 0.495, 0.8162, 0.3526], ["O", "2i", 0.4997, 0.6816, 0.6516]], "relaxed_in": "r²SCAN", "starting_structure": "a measured one from the Crystallography Open Database"}, "values": {"band_gap_by_CAM-B3LYP_in_eV": 9.4}, "notes_on_the_results": {"notes": ["Band gap (CAM-B3LYP): 9.40 eV, direct, at Γ. r²SCAN's own gap is 5.14 eV, and direct."]}, "run_times": {"this_calculation": ["CAM-B3LYP single point (114 atoms, 3 k-points): 6.0 min on 32 vCPUs (AMD EPYC).", "The DFT code, double-range-separated hybrid single point with band energies (114 atoms, 3 k-points, bands at 7 k-points): 29 min on 32 vCPUs (Intel Xeon).", "Together these used 19 vCPU-hours."]}}